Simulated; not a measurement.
{"subject": "Segregation of B in place of Si to the coincidence interface of C54 TiSi2(001) with bcc Ta(110)", "series": ["Guests in place of Si at the coincidence interface of C54 TiSi2(001) with bcc Ta(110), in which the guest changes", "B in place of Si at the interfaces of TiSi2 (C54), in which the other material or the faces that meet changes"], "method": "Plane-wave PAW r²SCAN, at a cutoff of 360 eV, with no spin–orbit coupling, zero-point energy or entropy. The periodic cell has 168 sites and one guest for every 1.18 nm² of the interface, 8.2 Å from its images. Its size is fixed, and its second interface, whose atoms are held, is 13.0 Å away across the TiSi2. The learned potential PET-MAD proposed forms at the interface from 108 starts. r²SCAN relaxed 7 of those forms, mostly the likeliest to be lowest. The perfect crystal, in a cell of 96 sites, was searched likewise. Throughout, the perfect crystal included, the guest replaces one Si atom. It may prefer another sort of site, which isn't compared here. A guest beside a vacancy wasn't tried, and a large one may lie lower there. Nor was it tried on the sites of the Ta or inside that, where it may lie lower. Relaxations ran to 0.015 eV/Å, looser than the program's default, on 3 k-points with a Gaussian smearing of 0.25 eV. Each energy is a single point on 22 k-points, at a smearing of 0.15 eV, with a search for lower electronic states, extrapolated to no smearing. In those the program solves a few k-points and interpolates to the rest, which isn't its default, and the search's trials take a coarser mesh. The other cells' meshes are about as dense. The other methods are such single points on r²SCAN's lowest structures, scaled to their own volume of TiSi2: PBEsol (330 eV, lengths × 0.996) and RPBE (330 eV, lengths × 1.0114). Neighbours are an element's atoms up to 1.25 times as far as its nearest. A segregation energy is a form's energy less that of the guest's lowest form in the perfect crystal, so a negative one means that the interface binds it. Whether the guest would dissolve or precipitate isn't tested.", "known_errors": "In our tests on 6 cases at interfaces, twice the area moved the lowest segregation energy by 0.04 eV on average (8% of the mean size, and at most 0.11 eV), and the change in the work of separation by 0.07 eV on average (8% of the mean size, and at most 0.18 eV). Harder searches on other potentials found a form over 0.05 eV lower, in the bulk or at the interface, in none of 20 random cases, and on the faces in 4 of 20. None of those tests had a compound wire or SiO2. ", "lab_check": "Too few measurements could be compared to pass or fail our segregation energies at interfaces. Against the only one, a loosely measured enthalpy at Al's interface with Al₂O₃, r²SCAN bound the guest too weakly, by 57% of the measured size.", "clean_interface": {"method": "r²SCAN", "surface_cells_of_wire_and_partner": [6, 15], "angle_between_their_shortest_lattice_vectors_deg": 10.7, "wire_strain_percent": 0, "partner_principal_strains_percent": [1.6, 0.2], "wire_thickness_A": 13.0, "partner_thickness_A": 9.3, "wire_atoms_in_a_full_layer": 18, "wire_atoms_added_at_the_interface": 0, "wires_outer_layers": [{"atoms": 18, "spacing_from_the_partners_first_layer_A": 2.25}], "pairs_across_the_interface": {"Si-Ta": {"shortest_A": 2.52, "within_3.37_A": {"pairs_per_nm2": 28.8, "mean_A": 2.77}}, "Ti-Ta": {"shortest_A": 2.63, "within_3.96_A": {"pairs_per_nm2": 22.9, "mean_A": 3.26}}}, "work_of_separation_J_m2": 3.99, "work_of_adhesion_against_a_perfect_face_J_m2": 3.99, "work_of_parting_one_layer_within_the_wire_J_m2": 2.99, "found_by": "learned potentials' searches over translations and the number of the wire's formula units, with the lowest forms relaxed in r²SCAN. The orientation and termination were chosen, and the interface was kept sharp."}, "doubts": ["Some of these results are doubtful; see the notes after them."], "in_the_perfect_crystal": [{"form": "in place of Si", "r²SCAN": {"site_without_the_guest": {"neighbours": "5 Si at a mean 2.66 Å and 5 Ti at a mean 2.67 Å", "Voronoi_volume_A3": 13.9}, "guest_to_neighbours_A": {"Si": [2.34, 2.34, 2.54, 2.75, 2.75], "Ti": [2.48, 2.48, 2.72, 2.72, 2.75]}, "guest_Voronoi_volume_A3": 12.8, "largest_move_of_the_host_A": 0.17, "guest_Bader_charge_e": -0.91}}], "at_the_interface": [{"form": "in place of Si, 1.6 Å from the plane (the tightest site)", "such_places_per_nm2": 0.85, "r²SCAN": {"site_without_the_guest": {"neighbours": "5 Si at a mean 2.56 Å, 4 Ti at a mean 2.69 Å and 1 Ta at a mean 2.52 Å", "Voronoi_volume_A3": 12.9}, "guest_off_that_site_A": 0.33, "guest_to_neighbours_A": {"Si": [2.07, 2.1, 2.14], "Ti": [2.39, 2.53, 2.55], "Ta": [2.42]}, "guest_Voronoi_volume_A3": 10.6, "largest_move_of_the_host_A": 1.17, "guest_Bader_charge_e": -1.61, "segregation_energy_eV": -1.73}}, {"form": "in place of Si, 1.6 Å from the plane", "such_places_per_nm2": 0.85, "r²SCAN": {"site_without_the_guest": {"neighbours": "5 Si at a mean 2.55 Å, 4 Ti at a mean 2.70 Å and 1 Ta at a mean 2.53 Å", "Voronoi_volume_A3": 12.9}, "guest_to_neighbours_A": {"Si": [2.09, 2.16, 2.3], "Ta": [2.36], "Ti": [2.37, 2.48, 2.61]}, "guest_Voronoi_volume_A3": 10.9, "largest_move_of_the_host_A": 0.26, "guest_Bader_charge_e": -1.39, "segregation_energy_eV": -1.64}}, {"form": "in place of Si, 4.1 Å from the plane", "such_places_per_nm2": 0.85, "r²SCAN": {"site_without_the_guest": {"neighbours": "5 Si at a mean 2.67 Å and 5 Ti at a mean 2.64 Å", "Voronoi_volume_A3": 14.1}, "guest_off_that_site_A": 1.22, "guest_to_neighbours_A": {"Si": [2.01, 2.02, 2.07], "Ti": [2.54, 2.54, 2.63, 2.76, 2.79]}, "guest_Voronoi_volume_A3": 12.0, "largest_move_of_the_host_A": 0.33, "guest_Bader_charge_e": -2.1, "segregation_energy_eV": -1.14}}, {"form": "in place of Si, 0.4 Å from the plane", "such_places_per_nm2": 0.85, "r²SCAN": {"site_without_the_guest": {"neighbours": "4 Si at a mean 2.76 Å, 4 Ti at a mean 2.68 Å and 3 Ta at a mean 2.83 Å", "Voronoi_volume_A3": 14.7}, "guest_off_that_site_A": 0.96, "guest_to_neighbours_A": {"Si": [2.03], "Ta": [2.27, 2.34, 2.34], "Ti": [2.28, 2.31, 2.49]}, "guest_Voronoi_volume_A3": 11.1, "largest_move_of_the_host_A": 1.4, "guest_Bader_charge_e": -1.82, "segregation_energy_eV": -1.11}}, {"form": "off its site, 4.2 Å from the plane, with one Si site left empty 1.6 Å away", "such_places_per_nm2": 0.85, "r²SCAN": {"site_without_the_guest": {"neighbours": "5 Ti at a mean 2.67 Å and 7 Si at a mean 2.80 Å", "Voronoi_volume_A3": 14.3}, "guest_off_that_site_A": 1.62, "guest_to_neighbours_A": {"Si": [2.01, 2.02, 2.02], "Ti": [2.34, 2.5, 2.51, 2.6, 2.68]}, "guest_Voronoi_volume_A3": 10.4, "largest_move_of_the_host_A": 1.79, "guest_Bader_charge_e": -2.23, "segregation_energy_eV": -1.1}}, {"form": "off its site, 4.1 Å from the plane, with one Si site left empty 1.6 Å away", "such_places_per_nm2": 0.85, "r²SCAN": {"site_without_the_guest": {"neighbours": "5 Ti at a mean 2.68 Å and 6 Si at a mean 2.73 Å", "Voronoi_volume_A3": 14.2}, "guest_off_that_site_A": 1.56, "guest_to_neighbours_A": {"Si": [2.02, 2.03, 2.04], "Ti": [2.42, 2.46, 2.46, 2.58, 2.75]}, "guest_Voronoi_volume_A3": 11.1, "largest_move_of_the_host_A": 0.91, "guest_Bader_charge_e": -2.17, "segregation_energy_eV": -0.92}}, {"form": "in place of Si, 0.7 Å from the plane (the roomiest site)", "such_places_per_nm2": 0.85, "r²SCAN": {"site_without_the_guest": {"neighbours": "3 Ta at a mean 2.74 Å, 4 Ti at a mean 2.79 Å and 6 Si at a mean 3.12 Å", "Voronoi_volume_A3": 16.3}, "guest_off_that_site_A": 0.78, "guest_to_neighbours_A": {"Ti": [2.32, 2.37, 2.61], "Ta": [2.36, 2.41, 2.5], "Si": [2.85, 3.26, 3.53, 3.54, 3.55]}, "guest_Voronoi_volume_A3": 15.0, "largest_move_of_the_host_A": 0.2, "guest_Bader_charge_e": -1.39, "segregation_energy_eV": -0.25}}], "lowest_form": {"segregation_energy_eV": {"r²SCAN": -1.73, "PBEsol": -1.61, "RPBE": -1.58}, "agreement": "The methods agree on the sign. In r²SCAN, PBEsol and RPBE the interface binds the guest. They span 0.15 eV, or 9% of the largest."}, "cohesion": {"method": "The cell is parted between its two materials by 13 Å of vacuum, with a dipole correction, and relaxed. The change in the work of separation is the guest's energy on the faces less that in its lowest form at the interface (Rice and Wang's measure), so a positive one strengthens it and a negative one embrittles it. This is ideal brittle parting, with no plasticity, and it matters only as far as the guest gathers there. r²SCAN relaxed 6 of the potential's forms on the faces. The two materials stay joined at the cell's second interface.", "lab_check": "This sort missed its lab check, of the sign of a guest's effect on adhesion. With the guest in the lowest form that counted on either face, r²SCAN (in some cases r²SCAN+rVV10) had the right sign in 12 of 13 cases where it lowers a measured adhesion, and in 6 of 11 where it raises one (3 of 11 before we found values on oxides' faces unsound, and stopped counting them). With the guest kept on the wire's face those were 9 of 13 and 9 of 11. Most of the measurements are loose, and a bare face can be far more reactive than a real one.", "with_the_guest_on_the_face_of_the_wire": {"form": "in place of Si, 1.4 Å beneath the outermost plane of the face of TiSi2, though open to the vacuum", "r²SCAN": {"site_without_the_guest": {"neighbours": "4 Si at a mean 2.70 Å and 3 Ti at a mean 2.60 Å"}, "guest_off_that_site_A": 1.48, "guest_to_neighbours_A": {"Si": [2.01, 2.02, 2.04], "Ti": [2.36, 2.4, 2.51, 2.83]}, "largest_move_of_the_host_A": 0.62, "guest_Bader_charge_e": -2.14, "change_in_work_function_eV": 0.11, "segregation_energy_eV": -2.09}, "change_in_work_of_separation_eV_per_guest": {"r²SCAN": -0.35, "PBEsol": -0.02, "RPBE": -0.26}}, "with_the_guest_on_the_face_of_the_other_material": {"form": "0.6 Å beyond the outermost plane of the face of Ta, with one Si site left empty on the other face", "r²SCAN": {"site_without_the_guest": {"neighbours": "4 Si at a mean 2.63 Å and 4 Ti at a mean 2.71 Å"}, "guest_to_neighbours_A": {"Ta": [2.15, 2.15, 2.3, 2.3, 2.59]}, "largest_move_of_the_host_A": 1.31, "guest_Bader_charge_e": -1.48, "change_in_work_function_eV": 0.05}}, "notes_on_the_results": {"doubts": ["The clean TiSi2 parts more easily within itself, so this isn't where the joint would break, and its own atoms may also gain by staying on the other face."]}}, "structure": {"about": "The lowest form at the interface, relaxed in r²SCAN, in Å, from the guest outwards. The interface is normal to z.", "cell": [[7.115, 4.132, 0.0], [-7.2, 12.397, 0.0], [-0.696, -0.147, 22.299]], "atoms": "B 0.00 0.00 0.00; Si -0.71 0.80 -1.77; Si -1.71 -1.08 0.54; Si 1.92 -0.36 0.88; Ti 1.59 -0.58 -1.68; Ta -0.11 0.38 2.38; Ti 0.39 -2.47 0.36; Ti -2.08 1.46 0.27; Si 0.34 2.53 0.52; Si -0.87 -1.96 -1.79; Si 1.54 2.19 -1.68; Ti 3.01 1.88 0.42; Ti -3.21 -0.54 -1.72; Ta 1.51 -2.05 2.83; Si 3.05 -2.46 0.48; Ta -2.92 -0.08 2.69; Ta -1.45 -2.53 2.70; Ti -0.89 3.52 -1.71; Ti -0.87 -0.56 -3.91; Si 1.57 -3.28 -1.78; Ta 2.80 0.98 2.92; Si 1.56 0.82 -3.82; Ta -1.36 3.00 2.65; Si -3.24 2.12 -1.92; Si 4.01 0.83 -1.66; Si -1.88 -4.05 0.60; Si -4.49 0.36 0.55; Si -0.94 2.18 -3.90; Si 1.49 -1.94 -3.86; Ta 1.42 3.56 2.65; Si -2.37 4.08 0.47; Si 4.05 -1.98 -1.70; Ti -0.78 -4.68 -1.75; Si 1.15 -4.93 0.19; Ta -0.69 -1.01 5.01; Si -3.22 0.77 -3.96; Si -0.80 -3.31 -3.91; Si -4.46 2.77 -0.02; Ta 4.34 -1.43 2.64; Ti 0.13 5.29 0.35; Ta 0.69 1.98 4.99; Si -3.27 -1.98 -3.87; Si 1.49 4.94 -1.76; Ti 1.48 3.54 -3.88; Ti 3.92 -0.58 -3.83; Ta -4.26 2.48 2.48; Ta 2.16 -0.49 5.09; Ta 0.03 -4.93 2.57; Ta -2.14 1.47 4.97; Ta 2.92 -4.45 2.35; Si 0.37 -1.24 -5.98; Ti 0.33 1.48 -5.97; Ta 0.74 -3.49 5.04; Si -3.28 4.91 -1.80; Ti 5.70 -2.56 0.33; Ti -3.29 3.56 -3.96; Ti 1.54 -4.71 -3.89; Ti 3.85 -4.72 -1.62; Si -0.88 4.94 -3.88; Ta -3.55 -1.54 5.06; Si 3.95 -3.34 -3.82; Si -2.08 0.11 -6.09; Si 2.67 0.08 -5.94; Si -1.05 6.28 -1.71; Si 1.45 -6.21 -1.83; Ta -2.80 5.48 2.63; Ta -0.71 4.46 5.01; Ta 0.01 6.13 2.83; Ta -2.09 -4.03 5.04; Ta 3.64 -2.95 4.97; Ti -2.04 -2.64 -6.05; Si -2.04 2.88 -6.08; Ti -5.78 3.55 -1.86; Ti 2.71 -2.65 -5.97; Ta -4.96 0.93 4.96; Ti -4.57 5.42 0.32; Si 2.72 2.91 -6.00; Si -5.70 2.13 -3.95; Ta -3.54 3.97 4.94; Si 0.30 -4.07 -6.02; Si -0.86 -6.09 -3.95; Si 6.26 -3.36 -1.92; Si 0.25 4.25 -6.00; Si -2.10 7.03 0.62; Ta 0.03 0.51 7.36; Ta 5.75 -3.86 2.75; Si -6.66 3.71 0.77; Ti -4.45 1.50 -6.08; Ta 1.48 -1.98 7.38; Ta -2.84 -0.03 7.28; Ta -1.36 -2.49 7.33; Ta 2.86 1.04 7.33; Ta -1.41 2.97 7.28; Ta 1.46 -7.35 2.78; Si 5.10 -1.25 -6.06; Ta 2.27 -5.89 4.96; Si -3.34 6.29 -3.88; Si 0.27 0.09 -8.11; Ta -0.62 -6.45 4.99; Ta 1.42 3.48 7.32; Ti 0.23 -2.62 -8.06; Si -5.63 4.93 -4.01; Ti -2.10 5.61 -6.05; Si 2.75 -5.41 -6.01; Si -2.00 -1.23 -8.23; Si 0.28 2.89 -8.07; Ta 4.37 -1.42 7.31; Si 2.71 -1.25 -8.10; Ti 2.76 1.47 -8.06; Ti -0.92 7.65 -3.95; Ti -2.07 1.51 -8.28; Si -4.51 4.21 -6.11; Ta -4.24 2.43 7.26; Ta -6.36 3.43 5.00; Ta 0.11 -4.94 7.32; Si 5.04 -4.04 -6.06; Ta -2.13 7.00 4.99; Ta 2.97 -4.43 7.29; Ti 0.33 -6.80 -6.10; Si 0.31 7.02 -6.10; Si -4.47 0.09 -8.21; Ta 0.00 5.96 7.26; Si 2.70 -4.04 -8.07; Si -2.16 4.25 -8.22; Ta -2.81 5.47 7.30; Si 4.99 0.07 -8.22; Ta -0.71 -0.92 9.70; Si 0.34 -5.39 -8.22; Si -4.42 2.88 -8.30; Ti 0.29 5.59 -8.20; Ta -2.23 1.48 9.61; Ta 2.28 -0.54 9.70; Ti 5.06 -2.66 -8.26; Ta 0.67 1.98 9.83; Ta 5.79 -3.87 7.28; Si 1.51 2.21 -9.98; Ti 1.49 -0.58 -10.21; Ta -3.56 -1.63 9.57; Ta -5.62 4.99 7.24; Ta 0.89 -3.45 9.83; Si -0.59 0.82 -10.44; Ta -1.99 -3.96 9.57; Si 1.47 -3.37 -9.98; Ta -0.73 4.57 9.63; Ta 3.80 -2.94 9.63; Ti -3.20 -0.43 -10.33; Si -0.80 -2.20 -10.57; Ti -0.87 3.45 -10.30; Ta -5.00 0.88 9.65; Ti 2.69 -6.76 -8.20; Si -2.06 6.99 -8.21; Ta -3.56 3.86 9.68; Si 3.57 -1.97 -10.42; Si 3.76 1.05 -10.57; Si -3.27 2.28 -10.57; Ti -0.95 -4.86 -10.33; Ta 2.30 -6.03 9.62; Si 1.46 4.85 -10.44; Ta -0.55 -6.48 9.65; Si 0.29 -8.18 -8.30; Ta -6.37 3.40 9.24; Ti 3.85 -4.61 -10.30; Si -3.35 5.10 -10.37; Si -0.87 6.14 -10.37; Si 1.51 -6.00 -10.44; Ta -2.06 7.08 9.69; Ti -5.67 3.56 -10.44; Si 6.24 -3.43 -10.56"}, "notes_on_the_results": {"doubts": ["A form that counts at the interface moves three or more of the host's atoms by over 0.6 Å in this narrow cell, so its energy may depend on the coverage. "]}, "run_times": ["relaxations with the learned potential PET-MAD, which propose the guest's sites, 3 runs (96 to 168 atoms): 66 to 773 s each on 16 vCPUs (AMD EPYC, Intel Xeon).", "r²SCAN relaxation, 28 runs (96 to 168 atoms): 70 to 3,701 s each on 8 vCPUs (AMD EPYC, AMD EPYC 9755, Intel Xeon).", "r²SCAN single point, with a search for lower electronic states, in the DFT code, 2 runs (96 atoms): 284 to 372 s each on 8 vCPUs (AMD EPYC).", "PBEsol stresses of the perfect crystal, for its lattice, in the DFT code (6 atoms): 76 s on 16 vCPUs (AMD EPYC).", "PBEsol single point, with a search for lower electronic states, in the DFT code, 2 runs (96 atoms): 139 to 220 s each on 8 vCPUs (AMD EPYC).", "RPBE stresses of the perfect crystal, for its lattice, in the DFT code (6 atoms): 59 s on 16 vCPUs (AMD EPYC).", "RPBE single point, with a search for lower electronic states, in the DFT code, 2 runs (96 atoms): 164 to 165 s each on 8 vCPUs (AMD EPYC, Intel Xeon).", "r²SCAN single point, with a search for lower electronic states, in the DFT code, 2 runs (168 atoms): 42 to 70 s each on one H200.", "r²SCAN single point, with a search for lower electronic states, in the DFT code, 7 runs (168 atoms): 696 to 2,238 s each on 16 vCPUs (AMD EPYC, Intel Xeon).", "PBEsol single point, with a search for lower electronic states, in the DFT code, 3 runs (168 atoms): 22 to 46 s each on one H100.", "PBEsol single point, with a search for lower electronic states, in the DFT code, 2 runs (168 atoms): 30 to 33 s each on one H200.", "RPBE single point, with a search for lower electronic states, in the DFT code, 3 runs (168 atoms): 25 to 34 s each on one H100.", "RPBE single point, with a search for lower electronic states, in the DFT code, 2 runs (168 atoms): 22 to 27 s each on one H200.", "r²SCAN single point, with a search for lower electronic states, in the DFT code, 2 runs (168 atoms): 74 to 155 s each on one H100."]}